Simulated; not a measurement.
{"formula": "Mg6RuZn12", "space_group": "R-3", "property": "plasma frequency and Fermi velocity", "method": {"name": "r²SCAN", "program": "The DFT code and BoltzTraP2 26.3.1", "known_error": "In our tests on 28 metals, its plasma frequencies missed the measured ones by 13% in the median and were mostly too high, most of all in the magnets Fe and FeSn, at 1.7 and 2.6 times the measured."}, "notes": ["BoltzTraP2 interpolated the bands from 2682 irreducible k-points. The sums over the Fermi surface are at 300 K, without spin–orbit coupling. The plasma frequency is Drude's, unscreened. All electrons are taken to have one mean free path λ, which isn't calculated. Correlations that make electrons heavier are left out."], "values": {"plasma_frequency_eV": 4.6, "rms_fermi_velocity_1e5_m_per_s": 6.85, "resistivity_times_mean_free_path_1e-16_ohm_m2": 17.2, "lowest_plasma_frequency_eV": 4.06, "highest_plasma_frequency_eV": 4.85, "resistivity_times_mean_free_path_along_best_axis_1e-16_ohm_m2": 15.7, "resistivity_times_mean_free_path_along_worst_axis_1e-16_ohm_m2": 21.2}, "structure": {"cell": {"a": 9.911, "c": 11.031}, "sites": [["Mg", "18f", 0.0282, 0.4296, 0.7134], ["Ru", "3a", 0, 0, 0], ["Zn", "18f", 0.0458, 0.1744, 0.8125], ["Zn", "18f", 0.053, 0.8696, 0.4037]], "relaxed_in": "r²SCAN", "starting_structure": "a calculated one from the Alexandria database"}, "ground_state": {"method": "r²SCAN", "program": "dft", "energy_above_hull_meV_per_atom": 95, "magnetic_order": "none"}, "notes_on_the_results": {"notes": ["The plasma frequency is 4.85 eV in the ab plane and 4.06 along c, with a root mean square of 4.60. On their own k-mesh, these sums have 0.28 states per eV and atom at the Fermi level.", "The resistivity times λ is 15.7 × 10⁻¹⁶ Ω m² in the ab plane and 21.2 along c, with a harmonic mean of 17.2."]}, "run_times": {"this_property": ["r²SCAN single point with band energies, 10 runs (19 atoms, 160 k-points): from 16 s (bands at 46 k-points) to 2.8 min (bands at 1,341 k-points) on 16 vCPUs, summing to 9.2 min.", "BoltzTraP2, band interpolation and Boltzmann transport, 5 runs (19 atoms, 7 bands): from 4 s (46 irreducible k-points) to 39 s (2,682 irreducible k-points) on 4 vCPUs (Intel Xeon), summing to 63 s.", "Together these used 2.5 vCPU-hours."]}}